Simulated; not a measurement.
{"formula": "C6H24I2N4O2", "space_group": "P2_1/c", "property": "orbital make-up of the electronic states", "method": {"name": "r²SCAN+rVV10, with Löwdin's projections of the states", "program": "our DFT code", "known_error": "In our tests on 61 crystals, our DFT code and VASP agreed within 0.05 eV on a centre and 1 point on a share nine times in ten, but another choice of orbitals often changes a share by 10 to 60% of itself, and typically moves a centre by 0.1 eV, or by 0.3 for an early metal's d and 0.7 for a metal's p."}, "notes": ["Our DFT code projects the states on free atoms' orbitals, made orthogonal by Löwdin's method, and our own script averages over energy, so counts and shares are approximate.", "A shell's centre is the mean energy of the middle 80% of its filled states, over all its element's atoms, and its marks are the means around their 10% and 90% points. Its count includes its share of the bonds, so a formally empty shell has one too.", "Energies are from the valence-band top, and states are counted down to −12 eV. A shell may have gaps between its marks, so its centre is a mean and needn't be a level. Weight in a distant band can pull a mark far out, and the centre too.", "The shares of the highest filled and the lowest empty state are means over any states that are degenerate with them. Those within 0.3 eV can differ, since a flatter band nearby can outweigh that state.", "These states are calculated without spin–orbit coupling, which would split I 5p.", "The remaining notes are on the crystal's structure and ground state.", "In a crystal of molecules, the gap in r²SCAN+rVV10 was typically 35 to 45% narrower than by G₀W₀ in our tests.", "With spin–orbit coupling a gap in r²SCAN+rVV10 is usually too narrow, so it needn't be nearer the real one than the gap without."], "caution": "Some of these results are doubtful; see the notes after them.", "values": {"filled_shells": {"C 2p": {"electrons_per_atom": 2.9, "centre_eV": -5.57, "lower_mark_eV": -9.1, "upper_mark_eV": -3.2}, "H 1s": {"electrons_per_atom": 0.6, "centre_eV": -6.32, "lower_mark_eV": -10.3, "upper_mark_eV": -2.8}, "O 2p": {"electrons_per_atom": 5.0, "centre_eV": -4.29, "lower_mark_eV": -8.1, "upper_mark_eV": -1.9}, "N 2p": {"electrons_per_atom": 3.8, "centre_eV": -6.49, "lower_mark_eV": -9.7, "upper_mark_eV": -1.1}, "I 5p": {"electrons_per_atom": 5.7, "centre_eV": -0.67, "lower_mark_eV": -1.2, "upper_mark_eV": -0.2}}, "shares_within_0.3_eV_of_the_valence_band_top_percent": {"I 5p": 83, "N 2p": 9, "H 1s": 3, "C 2p": 2, "O 2p": 2, "the rest": 1}, "shares_within_0.3_eV_of_the_conduction_band_bottom_percent": {"H 1s": 43, "C 2p": 12, "N 2p": 2, "O 2p": 1, "I 5p": 1, "the rest": 42}, "shares_of_the_highest_filled_state_percent": {"I 5p": 92, "N 2p": 5, "H 1s": 1, "C 2p": 1, "the rest": 1}, "shares_of_the_lowest_empty_state_percent": {"H 1s": 42, "C 2p": 11, "N 2p": 3, "O 2p": 1, "the rest": 43}}, "structure": {"cell": {"a": 4.644, "b": 11.285, "c": 13.63, "beta": 90.93}, "sites": [["C", "4e", 0.0824, 0.0988, 0.1975], ["C", "4e", 0.0961, 0.5149, 0.0437], ["C", "4e", 0.1009, 0.5744, 0.2137], ["H", "4e", -0.0129, 0.652, 0.4478], ["H", "4e", 0.2011, 0.0199, 0.1751], ["H", "4e", 0.214, 0.1073, 0.3866], ["H", "4e", 0.2333, 0.1713, 0.2118], ["H", "4e", 0.2471, 0.568, 0.4046], ["H", "4e", 0.2512, 0.5022, 0.2305], ["H", "4e", 0.2273, 0.6538, 0.1958], ["H", "4e", 0.2216, 0.713, 0.3679], ["H", "4e", 0.24, 0.0594, 0.561], ["H", "4e", 0.2318, 0.592, 0.0266], ["H", "4e", 0.2662, 0.5868, 0.8424], ["H", "4e", 0.4161, 0.6617, 0.7589], ["O", "4e", 0.3711, 0.6635, 0.8284], ["N", "4e", 0.0798, 0.038, 0.3698], ["N", "4e", 0.1068, 0.6353, 0.3859], ["I", "4e", 0.3759, 0.1641, 0.9169]], "relaxed_in": "r²SCAN+rVV10", "starting_structure": "a measured one from the Crystallography Open Database"}, "ground_state": {"method": "r²SCAN+rVV10", "program": "our DFT code", "energy_above_hull_meV_per_atom": 77, "magnetic_order": "none"}, "notes_on_the_results": {"notes": ["What a shell has below the lowest energy that is counted, as in the 2s bands of N, O and F, is left out, so its count can be short. That limit may run through a band here, so the marks and centres of H 1s may depend on it.", "The rest of the states lies in shells that aren't named, such as most elements' outer s, or in no orbital, as between the atoms. At the conduction-band bottom it is so large that the named shells are a poor description.", "The remaining notes are on the crystal's structure and ground state.", "Its volume ends 5% smaller than in the measured structure from which it began. The calculation leaves out thermal and zero-point expansion."]}, "run_times": {"this_property": ["Our DFT code, r²SCAN+rVV10 single point with density of states (76 atoms, 54 k-points, 240-point k-mesh for the density of states): 81 s on 16 vCPUs (AMD EPYC)."]}}